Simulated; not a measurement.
{"material": "amorphous Fe₆₄B₂₉Sc₇", "nominal_atomic_percent": {"B": 29.0, "Fe": 64.0, "Sc": 7.0}, "how_its_cells_were_made": "The learned potential PET-OMat-S 1.0 cooled 4 melts of about 100 atoms (starting temperature 2300 to 2600 K) at 64 to 72 K/ps, with its pressure corrected to DFT's, to 45% of their starting temperature, and then to 300 K in a few ps. VASP, in r²SCAN at one k-point, with collinear spin from a ferromagnetic start, then relaxed each glass's atoms and volume at 0 K. So fast a quench leaves more disorder than a real glass has, and the composition may really crystallise or unmix.", "cell": "Number 2 of 4. One cell's values scatter about the glass's.", "atoms_in_the_cell": {"B": 29, "Fe": 64, "Sc": 7}, "structure": {"method": "A learned potential's quench, relaxed in r²SCAN by VASP.", "cubic_cell_side_angstrom": 10.197, "positions_angstrom": {"B": [[5.06, 0.64, 8.09], [6.17, 4.1, 4.95], [3.59, 4.89, 2.12], [8.46, 2.31, 8.46], [1.62, 7.32, 3.34], [1.1, 5.04, 9.43], [9.85, 9.29, 6.32], [10.03, 0.42, 3.1], [2.03, 4.73, 5.86], [1.07, 3.21, 6.05], [0.17, 7.62, 6.03], [4.34, 6.58, 4.83], [8.56, 9.4, 9.59], [2.27, 0.15, 5.08], [2.57, 8.66, 9.45], [7.98, 5.62, 8.72], [7.0, 2.79, 1.14], [3.3, 8.86, 7.96], [8.91, 8.35, 0.82], [3.03, 3.37, 6.2], [1.21, 2.36, 7.76], [3.68, 0.69, 1.81], [2.39, 3.87, 1.29], [0.28, 9.76, 7.86], [5.64, 8.29, 0.38], [7.76, 6.91, 3.77], [5.0, 9.16, 7.73], [5.4, 3.57, 8.3], [2.52, 8.54, 2.47]], "Fe": [[5.17, 3.85, 1.02], [7.19, 3.6, 9.37], [6.25, 9.96, 6.18], [1.76, 8.97, 6.59], [6.01, 2.98, 3.16], [5.8, 8.06, 4.32], [7.46, 5.08, 0.92], [3.97, 4.41, 4.46], [4.34, 9.89, 9.98], [5.9, 5.52, 9.03], [5.75, 5.51, 3.22], [2.08, 6.69, 5.27], [9.11, 6.56, 1.93], [6.57, 9.53, 8.9], [6.6, 1.88, 7.55], [7.1, 9.57, 1.11], [3.19, 8.62, 4.43], [0.46, 8.49, 2.05], [0.22, 4.65, 1.08], [9.49, 4.14, 8.77], [2.14, 9.92, 0.8], [3.53, 2.75, 2.68], [3.63, 6.74, 3.01], [7.13, 4.19, 6.92], [5.63, 1.2, 1.67], [0.45, 8.79, 9.66], [7.39, 7.35, 9.89], [2.1, 0.46, 8.57], [8.21, 8.2, 5.48], [2.01, 0.37, 3.04], [4.53, 7.51, 9.04], [7.23, 2.11, 5.12], [1.35, 2.98, 9.77], [0.88, 2.27, 1.99], [9.62, 0.22, 1.04], [7.69, 1.18, 9.96], [4.24, 7.91, 6.38], [2.38, 2.17, 4.73], [1.84, 4.2, 7.77], [0.78, 0.99, 6.32], [5.41, 1.93, 9.65], [10.13, 2.29, 4.32], [4.98, 2.72, 5.99], [8.59, 8.89, 3.02], [9.08, 8.02, 7.93], [3.25, 2.05, 0.4], [4.94, 6.31, 0.95], [0.63, 9.06, 4.45], [4.53, 8.94, 2.08], [10.12, 1.25, 9.04], [9.85, 6.83, 4.14], [8.2, 1.54, 2.54], [6.65, 6.11, 5.43], [9.07, 2.86, 0.63], [6.77, 10.13, 3.61], [3.66, 0.29, 6.62], [6.69, 7.47, 2.07], [3.63, 2.39, 8.07], [8.47, 0.26, 7.44], [6.56, 7.51, 7.37], [9.69, 6.42, 9.73], [3.51, 4.51, 9.53], [9.18, 2.59, 6.59], [8.88, 0.35, 4.92]], "Sc": [[4.32, 5.29, 6.93], [9.72, 5.33, 6.38], [4.55, 0.74, 4.18], [2.19, 6.71, 0.81], [8.36, 4.33, 3.55], [1.8, 6.85, 8.0], [1.42, 4.7, 3.47]]}}, "density": {"method": "The volume that VASP's r²SCAN gave after the learned potential's quench.", "known_error": "Against 31 measured amorphous metals it was 3% high on average, and its root-mean-square error in a change was 9%.", "g_per_cm3": 6.58}}